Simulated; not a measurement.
{"series": "Capture at the (-2/-3) level of Tc on a cation's site, in several hosts", "what_changes": "the host", "about": "These values are gathered from the members' own records, and the series may have further members that aren't given here. A pair of members is compared in the methods that have both. The methods disagree on it if two put it in opposite orders, each by more than any stated margin, and it's otherwise too close to tell if one is within that margin. Signs are counted likewise. A percentage is null where the mean size is within the margin. Agreement between methods doesn't show that they're right.", "quantities": [{"quantity": "the level above the valence band, in eV", "methods_and_checks": ["DFT, in supercells of 120 to 224 sites, with the screened hybrid HSE06, r²SCAN with 1/ε∞ of exact exchange (DD-r²SCAN), the middle-range hybrid HISS and plain r²SCAN. Each has its own band edges and its own curves, along the line between the two charges' minima. A small v is a vacancy. HSE06's levels passed their lab check, missing 55 measured ones, mostly in Si, Ge and GaN, by 0.13 eV on average (10% of the gap), while HISS's and r²SCAN's failed it. HSE06's differences within a host missed by 0.14 eV, nearly their own mean size, its only three in oxides were about 0.4 eV too shallow, and no gate oxide or silicon nitride was checked."], "members": [{"member": "Tc_Ti in rutile TiO₂", "note": "Its own record has further notes.", "HSE06": 3.06, "DD-r²SCAN": 3.08, "HISS": 3.32}, {"member": "Tc_Zr in monoclinic ZrO₂", "note": "-3 is never the stable charge. Its own record has further notes. It's outside the gap in r²SCAN.", "HSE06": 4.99, "DD-r²SCAN": 5.45, "HISS": 5.98, "r²SCAN": 4.26}, {"member": "Tc_Hf in monoclinic HfO₂", "note": "-3 is never the stable charge. Its own record has further notes.", "HSE06": 5.34, "DD-r²SCAN": 6.0, "HISS": 6.41, "r²SCAN": 4.37}], "agreement": {"margin": 0.03, "all methods": {"on_each_member's_sign": {"agree": 3, "disagree": 0}, "on_each_pair's_order": {"agree": 3, "disagree": 0}}, "DD-r²SCAN against HSE06": {"on_each_member's_sign": {"agree": 3, "disagree": 0}, "on_each_pair's_order": {"agree": 3, "disagree": 0}, "mean_difference": 0.38, "mean_absolute_difference_as_percent_of_the_mean_size": 8.5, "mean_absolute_difference_in_changes_between_members_as_percent_of_their_mean_size": 28.1}, "HISS against HSE06": {"on_each_member's_sign": {"agree": 3, "disagree": 0}, "on_each_pair's_order": {"agree": 3, "disagree": 0}, "mean_difference": 0.773, "mean_absolute_difference_as_percent_of_the_mean_size": 17.3, "mean_absolute_difference_in_changes_between_members_as_percent_of_their_mean_size": 35.5}, "r²SCAN against HSE06": {"on_each_member's_sign": {"agree": 2, "disagree": 0}, "on_each_pair's_order": {"agree": 1, "disagree": 0}, "mean_difference": -0.85, "mean_absolute_difference_as_percent_of_the_mean_size": 16.5, "mean_absolute_difference_in_changes_between_members_as_percent_of_their_mean_size": 68.6}}}, {"quantity": "the mean of the two charges' relaxation energies, in eV", "methods_and_checks": ["DFT, in supercells of 120 to 224 sites, with the screened hybrid HSE06, r²SCAN with 1/ε∞ of exact exchange (DD-r²SCAN), the middle-range hybrid HISS and plain r²SCAN. Each has its own band edges and its own curves, along the line between the two charges' minima. A small v is a vacancy. These missed their lab check: 20 in HSE06, mostly in GaN, were too large by 0.17 eV on average (53% of their mean), as an offset and not a factor, though changes within a host were good to 28%."], "members": [{"member": "Tc_Ti in rutile TiO₂", "note": "Its own record has further notes. HSE06's, DD-r²SCAN's and HISS's rest on an extended curve. In HISS Tc_Ti(-2) changes its electronic state on the way to the valence band, probably as its remaining electron hops to the carrier's atom.", "HSE06": 0.85, "DD-r²SCAN": 0.72, "HISS": 1.09}, {"member": "Tc_Zr in monoclinic ZrO₂", "note": "-3 is never the stable charge. Its own record has further notes. HSE06's, DD-r²SCAN's and r²SCAN's rest on an extended curve.", "HISS": 1.84}, {"member": "Tc_Hf in monoclinic HfO₂", "note": "-3 is never the stable charge. Its own record has further notes.", "HSE06": 1.39, "DD-r²SCAN": 1.47, "HISS": 1.52, "r²SCAN": 1.24}]}, {"quantity": "the classical barrier to capturing an electron, in eV, where the level is in the gap and the curves give one under 2.5", "methods_and_checks": ["DFT, in supercells of 120 to 224 sites, with the screened hybrid HSE06, r²SCAN with 1/ε∞ of exact exchange (DD-r²SCAN), the middle-range hybrid HISS and plain r²SCAN. Each has its own band edges and its own curves, along the line between the two charges' minima. A small v is a vacancy. These missed their lab check: half of 16 in HSE06 were 0.12 to 2.3 eV where the measured activation energy is under 0.09, so a high one doesn't show that the real capture is slow."], "members": [{"member": "Tc_Ti in rutile TiO₂", "note": "Its own record has further notes. HSE06's, DD-r²SCAN's and HISS's rest on an extended curve.", "HSE06": 0.06, "DD-r²SCAN": 0.02, "HISS": 0.01}, {"member": "Tc_Zr in monoclinic ZrO₂", "note": "-3 is never the stable charge. Its own record has further notes."}, {"member": "Tc_Hf in monoclinic HfO₂", "note": "-3 is never the stable charge. Its own record has further notes."}]}]}